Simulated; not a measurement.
{"formula": "TlCo3O6", "space_group": "C2/m", "property": "orbital make-up of the electronic states", "method": {"name": "r²SCAN+U (U = 2.3 eV on Co), with Löwdin's projections of the states", "program": "our DFT code", "known_error": "In our tests on eleven compounds of Cr to Ni, VASP's U, which acts on other orbitals than our DFT code's, gave the d states 1 to 9 points more of the valence edge, in one made the lowest empty state another band's, and moved the d states' centre up by up to 0.4 eV and the anion's p down by up to 0.6 in the five where those were compared, while another choice of orbitals often changes a share by 10 to 60% of itself."}, "notes": ["Our DFT code projects the states on free atoms' orbitals, made orthogonal by Löwdin's method, and our own script averages over energy, so counts and shares are approximate.", "A shell's centre is the mean energy of the middle 80% of its filled states, over all its element's atoms, and its marks are the means around their 10% and 90% points. Its count includes its share of the bonds, so a formally empty shell has one too.", "What a shell has below the lowest energy that is counted, as in the 2s bands of N, O and F, is left out, so its count can be short.", "Energies are from the valence-band top, and states are counted down to −12 eV, or −17 for Tl 6s. A shell may have gaps between its marks, so its centre is a mean and needn't be a level. Weight in a distant band can pull a mark far out, and the centre too.", "The U lowers the filled states of the shell that it acts on and raises the empty ones, so these figures depend on its size.", "The shares of the highest filled and the lowest empty state are means over any states that are degenerate with them. Those within 0.3 eV can differ, since a flatter band nearby can outweigh that state.", "The rest of the states lies in shells that aren't named, such as most elements' outer s, or in no orbital, as between the atoms. Most metals' empty p shells aren't projected on, so their neighbours' counts and shares take in part of that weight.", "These states are calculated without spin–orbit coupling, which would split Tl 6p.", "The remaining notes are on the crystal's structure and ground state.", "In a compound of low-spin Fe, Co or Ni without moments, the gap in r²SCAN+U can be too wide as well as too narrow."], "values": {"filled_shells": {"Tl 6s": {"electrons_per_atom": 0.9, "centre_eV": -5.0, "lower_mark_eV": -7.2, "upper_mark_eV": -1.2}, "Tl 6p": {"electrons_per_atom": 0.6, "centre_eV": -4.02, "lower_mark_eV": -6.0, "upper_mark_eV": -0.7}, "Co 3d": {"electrons_per_atom": 7.2, "centre_eV": -1.92, "lower_mark_eV": -5.0, "upper_mark_eV": -0.4}, "O 2p": {"electrons_per_atom": 4.9, "centre_eV": -3.28, "lower_mark_eV": -5.9, "upper_mark_eV": -0.7}}, "shares_within_0.3_eV_of_the_valence_band_top_percent": {"Co 3d": 57, "O 2p": 40, "Tl 6p": 1, "the rest": 1}, "shares_within_0.3_eV_of_the_conduction_band_bottom_percent": {"Co 3d": 40, "Tl 6s": 28, "O 2p": 23, "the rest": 9}, "shares_of_the_highest_filled_state_percent": {"Co 3d": 56, "O 2p": 42, "the rest": 1}, "shares_of_the_lowest_empty_state_percent": {"Co 3d": 44, "Tl 6s": 28, "O 2p": 18, "the rest": 10}}, "structure": {"cell": {"a": 4.865, "b": 8.405, "c": 5.675, "beta": 107.53}, "sites": [["Tl", "2a", 0, 0, 0], ["Co", "2d", 0, 0.5, 0.5], ["Co", "4h", 0, 0.1662, 0.5], ["O", "4i", 0.2221, 0, 0.6849], ["O", "8j", 0.2369, 0.3384, 0.6851]], "relaxed_in": "r²SCAN+U (U = 2.3 eV on Co)", "starting_structure": "a calculated one, made by putting other elements into a structure from the Materials Project or the Crystallography Open Database and relaxing it with the learned potential PET-OMat"}, "ground_state": {"method": "r²SCAN+U", "program": "our DFT code", "energy_above_hull_meV_per_atom": 44, "magnetic_order": "none"}, "run_times": {"this_property": ["Our DFT code, r²SCAN+U single point with density of states (10 atoms, 180 k-points, 1,960-point k-mesh for the density of states): 22 s on 16 vCPUs (Intel Xeon)."]}}